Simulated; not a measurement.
{"formula": "Mn2V2O7", "space_group": "P2_1/c", "property": "refractive index and optical absorption", "method": {"name": "r²SCAN+U by independent particles, moved to HSE06's gap, without excitons, local fields, phonons or spin–orbit coupling", "program": "dft", "known_error": "We have no test on magnets, and in our tests on 54 other crystals with direct gaps over 1.2 eV, it missed the refractive index measured below the gap by 3% on average."}, "notes": ["In a magnet one shift for all transitions is crude, and those within an ion's own shell, which colour many such crystals, are missing.", "The onsets share the error of HSE06's gap. In our tests on 44 magnetic insulators of 3d metals, HSE06 missed the measured gap, mostly an edge of absorption, by 0.7 eV on average, and was usually too wide.", "The remaining notes are on the crystal's structure and ground state.", "In our tests on oxides of divalent Mn or Ni, the gap in r²SCAN with a U was mostly too narrow, by up to 1.8 eV.", "r²SCAN+U can choose the wrong magnetic order, or give one to a crystal that really has none."], "caution": "The crystal's structure or ground state is in some doubt; see the notes after the results.", "values": {"refractive_index_at_long_wavelengths": 2.24, "electronic_permittivity": 5.04, "refractive_index_at_589_nm": 2.44, "refractive_index_at_589_nm_by_polarisation": {"at 17° from c": 2.39, "along b": 2.4, "at 24° from a": 2.52}, "birefringence_at_long_wavelengths": 0.103, "birefringence_at_589_nm": 0.126, "abbe_number": null, "onset_of_direct_absorption_at_1_per_μm_eV": 2.72, "onset_above_band_gap_eV": 0.05, "onset_of_direct_absorption_at_10_per_μm_eV": 2.85, "direct_absorption_at_589_nm_per_μm": 0, "efficiency_of_an_ideal_solar_cell_0.5_μm_thick_by_direct_absorption_percent": 8.4}, "structure": {"cell": {"a": 4.957, "b": 10.43, "c": 5.445, "beta": 97.53}, "sites": [["Mn", "4e", 0.3935, 0.1536, 0.5977], ["V", "4e", 0.1448, 0.6192, 0.3338], ["O", "2a", 0, 0, 0], ["O", "4e", 0.1188, 0.2142, 0.2859], ["O", "4e", 0.2958, 0.5421, 0.1126], ["O", "4e", 0.3864, 0.6926, 0.5418]], "relaxed_in": "r²SCAN+U (U = 1.7 eV on Mn and 1 eV on V)", "starting_structure": "a calculated one from the Alexandria database"}, "ground_state": {"method": "r²SCAN+U", "program": "dft", "energy_above_hull_meV_per_atom": 6, "magnetic_order": "antiferromagnetic"}, "notes_on_the_results": {"notes": ["Every transition is moved up by 0.90 eV, which makes the least direct gap 2.69 eV, as in HSE06. That is also its band gap, to within 0.02 eV.", "The transition across r²SCAN+U's least direct gap is forbidden or nearly so: its Kane energy 2|p|²/m is under 0.01 eV. The first transition at that point whose mean Kane energy is 1 eV or more lies 2.24 eV higher.", "Some polarisation reaches 1 per μm at 2.70 eV, and at 2.80 eV all of them do, a spread of 0.10 eV. The first polarisation lies along b and the last nearly perpendicular to the ab plane, 90° apart.", "Up to 10 eV, the mean ε₂, smoothed by 0.1 eV, has 5 peaks, of which the lowest in energy and the most prominent are 4.5 at 3.0 eV, 5.0 at 5.5 eV, 4.9 at 8.3 eV and 4.3 at 9.7 eV.", "The mean index rises by 0.2583 from 656 to 486 nm, for an Abbe number of 5.6, which doesn't count, since the crystal absorbs at or near those wavelengths.", "Sunlight (AM1.5G) offers 4.2 mA/cm² above the band gap of 2.67 eV, of which a film 500 nm thick on a mirror, with no reflection at its front, absorbs 3.8. With only the radiative loss of a perfect absorber with that gap, a film's efficiency would be 8.4%.", "The remaining notes are on the crystal's structure and ground state.", "The crystal lies 6 meV per atom above another structure of this formula, a measured one (COD 9009314) in space group C2/m."]}, "run_times": {"this_property": ["HSE06 single point with band energies (44 atoms, 12 k-points, bands at 8 k-points, spin-polarised): 63 s on 32 vCPUs (AMD EPYC).", "r²SCAN+U single point with independent-particle optics (44 atoms, 72 k-points, 399 bands, k·p interpolation between the k-points, spin-polarised): 4.6 min on 16 vCPUs (AMD EPYC).", "r²SCAN+U single point with independent-particle optics (44 atoms, 72 k-points, 1 k-point for the optics, 141 empty bands, spin-polarised): 2.5 min on 16 vCPUs (AMD EPYC).", "Together these used 2.5 vCPU-hours."]}}